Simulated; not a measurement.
{"material": "TiN(001) on Sr-ended SrZrO₃(010) (orthorhombic perovskite structure)", "family": "metal films on oxides and halides", "design": {"metal": "TiN(001)", "substrate": "SrZrO3(010):Sr"}, "interface": "TiN(001) on Sr-ended SrZrO₃(010) (orthorhombic perovskite structure)", "metal_structure": "rock salt", "model": "A clean film on a clean face, at 0 K. It is strained to a common cell with at least six of its atoms to a layer, and never to a smaller one or a multiple of that, even where the two lattices match, so it usually meets the face at many different sites. The work of adhesion is the work to part them, or twice the metal's surface energy if that is less. The contact angle follows from it by the Young–Dupré equation.", "method": "r²SCAN+rVV10 with PAW at 450 eV, in the DFT code. The learned potential PET-MAD searched for the face's reconstruction and the film's placing, and DFT relaxed the lowest that it found, with the ceramic's lower half held and the film's outer layers rigid. There is no dipole correction. Each material's crystal and surface energy, and an insulator's band edges, were calculated once beforehand, and aren't among this design's timed runs.", "check_against_measurements": {"summary": "The work of adhesion was compared with published wetting, mostly read at second hand (Harding 1970, Ogino 1973, Li 1992, Gladkikh 2015, and others). Nearly all is of liquid drops, whose works were divided by 0.78, the median ratio of the liquids' measured tensions to the calculated surface energies. On 46 pairs, changes were 0.73 J/m² off, against 0.84 for predicting none, but changes of substrate alone were no better than predicting none, and Fe, Co and Ni on silica came out about 1 J/m² too low. So the least change is supported only for a change of metal. A single contact angle, fitted to all pairs, does better, at 0.60. Pairs that reacted in the laboratory were left out, though some are allowed here, such as Ti on MgO. The angle was not scored, and the height and the barrier are unchecked. Three pairs that were found later, on Y₂O₃ and BaTiO₃, were missed by 0.4 to 0.6 J/m², and leave those figures nearly as they are. Only 16 of the listed crystals were compared, so the rest are unchecked, as are films of Sb, Bi and compounds.", "properties": {"work of adhesion": {"bar": "missed, with an error in a change of 0.73 J/m² where at most 0.45 was allowed, and 73% of signs right where 80% were needed", "least_change_taken_as_resolved": "0.8 J/m²"}}, "failed": {"a work of adhesion's change between two substrates": "an error in a change of 0.68 J/m², against a bar of 0.45 and 0.60 for predicting no change"}}, "known_limit": "The work to part is the strained film's, while the metal's surface energy is the unstrained one. The contact angle, the cap on the work of adhesion and any interface energy therefore mix the two, and may be biased where the strain changes the film's area by over 5%, as it does in this cell. The size of that bias wasn't calculated.", "warnings": ["This face's ending names its highest atoms, or an ionic crystal's highest cation, which needn't make up its whole outer plane.", "A barrier below about 1 eV may be no barrier at all, since r²SCAN's Fermi level stops near its own conduction edge, which lies up to 0.8 eV below HSE06's.", "The film is perfectly ordered, and none of its elements is let gather at a face. Its contact angle is only formal."], "work_of_adhesion_J_per_m2": 0.96, "work_to_part_J_per_m2": 0.96, "work_to_part_before_sides_relax_J_per_m2": 1.59, "work_to_part_by_PET_MAD_J_per_m2": 0.68, "given_back_as_sides_relax_J_per_m2": {"film": 0.56, "ceramic": 0.07}, "contact_angle_degrees": 117, "metal_surface_energy_J_per_m2": 1.78, "ceramic_surface_energy_mean_of_both_faces_J_per_m2": 1.45, "first_layer_above_highest_ceramic_atom_angstrom": 2.31, "first_layer_to_nearest_ceramic_atom": {"N–Sr": {"least_angstrom": 3.06, "mean_angstrom": 3.07, "film_atoms": 4, "film_atoms_near_the_least": 4, "near_means_within_angstrom": 0.35}, "N–O": {"least_angstrom": 2.95, "mean_angstrom": 3.03, "film_atoms": 4, "film_atoms_near_the_least": 4, "near_means_within_angstrom": 0.35}, "N–Zr": {"least_angstrom": 4.67, "mean_angstrom": 4.71, "film_atoms": 4, "film_atoms_near_the_least": 4, "near_means_within_angstrom": 0.35}, "Ti–Sr": {"least_angstrom": 2.84, "mean_angstrom": 3.16, "film_atoms": 4, "film_atoms_near_the_least": 2, "near_means_within_angstrom": 0.35}, "Ti–O": {"least_angstrom": 2.17, "mean_angstrom": 2.94, "film_atoms": 4, "film_atoms_near_the_least": 2, "near_means_within_angstrom": 0.35}, "Ti–Zr": {"least_angstrom": 4.22, "mean_angstrom": 4.77, "film_atoms": 4, "film_atoms_near_the_least": 2, "near_means_within_angstrom": 0.35}}, "in_the_top_angstrom_of_a_cell_of_the_bare_face": "2 O and 2 Sr", "area_angstrom2": 33.6, "film_principal_strains": [-0.0253, -0.0333], "angle_as_laid_between_film_shortest_in_plane_bond_and_face_shortest_repeat_degrees": 44.8, "k_mesh": [5, 4, 1], "electron_barrier_with_HSE06_edges_eV": 0.57, "ceramic_HSE06_gap_on_its_mesh_eV": 5.34, "barrier_range_over_the_middle_atoms_eV": 0.51, "barrier_definition": "The bulk's HSE06 conduction edge, lined up on the electrostatic potential at the slab's middle atoms, less the slab's r²SCAN+rVV10 Fermi level. The range is the span of those atoms' line-ups. That span is between single sites of a thin, relaxed slab, and isn't the mean's error. In 173 test designs the innermost atoms alone moved the mean by at most about 0.25 eV.", "bulk_HSE06_and_r2SCAN_edges_seconds_on_16_CPUs": 61, "crystals": ["SrZrO₃ is indexed in Pnma, with a = 5.824 Å, b = 8.187 Å, c = 5.776 Å, as DFT relaxed it. It started from the Crystallography Open Database's entry 1528398, which PET-MAD relaxed first."], "structure_relaxed_by_PET_MAD": {"cell_angstrom": [[5.776, 0.0, 0.0], [0.0, 5.824, 0.0], [0.0, 0.0, 26.167]], "elements": ["Sr", "Sr", "O", "O", "O", "O", "Zr", "Zr", "O", "O", "Sr", "Sr", "O", "O", "O", "O", "Zr", "Zr", "O", "O", "Ti", "Ti", "Ti", "Ti", "N", "N", "N", "N", "Ti", "Ti", "Ti", "Ti", "N", "N", "N", "N", "Ti", "Ti", "Ti", "Ti", "N", "N", "N", "N", "Ti", "Ti", "Ti", "Ti", "N", "N", "N", "N"], "positions_angstrom": [[2.961, 5.608, 11.637], [5.712, 2.69, 11.639], [3.103, 3.079, 11.906], [5.551, 0.166, 11.906], [1.696, 1.205, 10.05], [1.187, 4.116, 10.047], [2.859, 2.895, 9.844], [0.027, 5.808, 9.842], [4.097, 4.602, 9.608], [4.564, 1.69, 9.61], [2.927, 0.181, 7.75], [5.737, 3.093, 7.75], [2.453, 2.802, 7.75], [0.435, 5.714, 7.75], [4.432, 1.547, 6.087], [4.231, 4.459, 6.086], [0.062, 0.031, 5.811], [2.826, 2.943, 5.811], [1.296, 4.221, 5.501], [1.592, 1.309, 5.5], [5.773, 3.153, 14.51], [5.75, 6.038, 14.117], [8.67, 3.126, 14.114], [8.646, 6.064, 14.511], [7.202, 1.687, 14.132], [7.218, 4.599, 14.135], [4.33, 1.686, 14.201], [4.314, 4.599, 14.199], [7.21, 4.598, 16.394], [7.207, 1.686, 16.392], [4.319, 4.598, 16.404], [4.322, 1.686, 16.405], [5.767, 3.142, 16.46], [5.767, 6.053, 16.344], [8.655, 3.141, 16.344], [8.653, 6.054, 16.459], [5.766, 3.142, 18.554], [5.766, 6.054, 18.554], [8.654, 3.142, 18.554], [8.654, 6.054, 18.554], [7.21, 1.686, 18.554], [7.21, 4.598, 18.554], [4.322, 1.686, 18.554], [4.322, 4.598, 18.554], [7.21, 4.598, 20.666], [7.21, 1.686, 20.666], [4.322, 4.598, 20.666], [4.322, 1.686, 20.666], [5.766, 3.142, 20.666], [5.766, 6.054, 20.666], [8.654, 3.142, 20.666], [8.654, 6.054, 20.666]]}, "structure_relaxed_by_DFT": {"cell_angstrom": [[5.776, 0.0, 0.0], [0.0, 5.824, 0.0], [0.0, 0.0, 26.167]], "elements": ["Sr", "Sr", "O", "O", "O", "O", "Zr", "Zr", "O", "O", "Sr", "Sr", "O", "O", "O", "O", "Zr", "Zr", "O", "O", "Ti", "Ti", "Ti", "Ti", "N", "N", "N", "N", "Ti", "Ti", "Ti", "Ti", "N", "N", "N", "N", "Ti", "Ti", "Ti", "Ti", "N", "N", "N", "N", "Ti", "Ti", "Ti", "Ti", "N", "N", "N", "N"], "positions_angstrom": [[2.958, 5.614, 11.649], [5.706, 2.702, 11.649], [3.103, 3.07, 11.898], [5.554, 0.158, 11.898], [1.698, 1.201, 10.039], [1.186, 4.113, 10.038], [2.862, 2.896, 9.848], [0.024, 5.808, 9.848], [4.104, 4.594, 9.597], [4.558, 1.682, 9.597], [2.927, 0.181, 7.75], [5.737, 3.093, 7.75], [2.453, 2.802, 7.75], [0.435, 5.714, 7.75], [4.432, 1.547, 6.087], [4.231, 4.459, 6.086], [0.062, 0.031, 5.811], [2.826, 2.943, 5.811], [1.296, 4.221, 5.501], [1.592, 1.309, 5.5], [5.781, 3.15, 14.452], [5.751, 6.026, 14.06], [8.678, 3.114, 14.06], [8.646, 6.062, 14.452], [7.204, 1.68, 14.124], [7.223, 4.592, 14.125], [4.336, 1.679, 14.192], [4.316, 4.591, 14.192], [7.217, 4.591, 16.342], [7.21, 1.679, 16.341], [4.322, 4.592, 16.354], [4.329, 1.679, 16.354], [5.77, 3.137, 16.418], [5.77, 6.046, 16.329], [8.657, 3.134, 16.329], [8.657, 6.049, 16.418], [5.77, 3.135, 18.526], [5.77, 6.047, 18.526], [8.658, 3.135, 18.526], [8.658, 6.047, 18.526], [7.214, 1.679, 18.526], [7.214, 4.591, 18.526], [4.326, 1.679, 18.526], [4.326, 4.591, 18.526], [7.214, 4.591, 20.639], [7.214, 1.679, 20.639], [4.326, 4.591, 20.639], [4.326, 1.679, 20.639], [5.77, 3.135, 20.639], [5.77, 6.047, 20.639], [8.658, 3.135, 20.639], [8.658, 6.047, 20.639]]}, "run_times": ["search of a film's placings with PET-MAD (52 atoms): 81 s on 16 vCPUs (AMD EPYC).", "r²SCAN+rVV10 relaxation of a slab, 5 runs (20 to 52 atoms): 28 to 118 s each on 16 vCPUs (AMD EPYC, Intel Xeon).", "r²SCAN+rVV10 levels of a slab (52 atoms): 30 s on 16 vCPUs (Intel Xeon)."]}